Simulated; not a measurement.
{"formula": "BaCaAu4", "space_group": "P6/mmm", "property": "relaxed structure and formation energy", "method": {"name": "r²SCAN", "program": "dft", "known_error": "On alloys and other crystals with few anions or none in our tests, it missed measured formation enthalpies by 0.05 eV per atom and volumes by 1.5% on average. Its competing phases and elements may have used one too. Put on one zero, their energies agreed within 0.13 meV per atom in nine of ten, but about one magnetic run in fifty ended in another state."}, "notes": ["A learned potential took the relaxation's first steps, and DFT finished it. No distortion of lower symmetry was looked for, except any that an order of spins or orbitals brings, so the crystal may be unstable against one.", "The values with spin–orbit coupling rest on a further run, with no atom moved. All the others leave it out.", "The hull is built from a list of measured and predicted phases of these elements, in the same method. Most of those were relaxed by a learned potential and then loosely by DFT, which in a few left the potential's cell as it was.", "In our tests the cohesive energies of 22 transition metals missed by 0.4 eV per atom on average, and a compound carries its elements' errors in proportion.", "The states at the Fermi level are averaged over about 0.1 eV.", "The formation energy is relative to bcc Ba, fcc Ca and fcc Au.", "Our list of phases has no other structure of this formula, so none was compared."], "structure": {"cell": {"a": 4.766, "c": 7.752}, "sites": [["Ba", "1a", 0, 0, 0], ["Ca", "1b", 0, 0, 0.5], ["Au", "4h", "1/3", "2/3", 0.2915]], "relaxed_in": "r²SCAN", "before_relaxation": {"source": "a calculated one from the Alexandria database", "space_group": "P6/mmm", "cell": {"a": 4.811, "c": 7.84}, "sites": [["Ba", "1a", 0, 0, 0], ["Ca", "1b", 0, 0, 0.5], ["Au", "4h", "1/3", "2/3", 0.2908]]}}, "values": {"formation_energy_eV_per_atom": -0.792, "energy_above_hull_meV_per_atom": 0, "cohesive_energy_eV_per_atom": 3.76, "band_gap_eV": 0.0, "states_at_fermi_level_per_eV_per_atom": 0.28, "unenhanced_sommerfeld_coefficient_mJ_per_K2_per_mol_of_atoms": 0.66, "density_g_per_cm3": 10.51, "volume_Å3_per_atom": 25.42, "magnetic_order": "none", "formation_energy_with_spin_orbit_eV_per_atom": -0.784, "band_gap_with_spin_orbit_eV": 0.0, "states_at_fermi_level_with_spin_orbit_per_eV_per_atom": 0.29, "dimensions_of_bonding": 3, "is_polar": false, "nearest_neighbours_Å": {"Au–Au": 2.75, "Ca–Au": 3.19, "Ba–Au": 3.56}, "neighbours": {"Ba": "12 Au at 3.56 Å and 2 Ca at 3.88 Å", "Ca": "12 Au at 3.19 Å and 2 Ba at 3.88 Å", "Au": "4 Au (3 at 2.75 and 1 at 3.23 Å), 3 Ca at 3.19 Å and 3 Ba at 3.56 Å"}, "lowest_mixture_of_other_formulas": [{"formula": "BaAu2", "space_group": "P6/mmm", "share_of_atoms": 0.5, "formation_energy_eV_per_atom": -0.816, "structure_is_from": "the Materials Project"}, {"formula": "CaAu2", "space_group": "Imma", "share_of_atoms": 0.5, "formation_energy_eV_per_atom": -0.763, "structure_is_from": "the Materials Project"}], "energy_above_that_mixture_meV_per_atom": -2}, "notes_on_the_results": {"notes": ["The relaxed crystal is itself among the listed phases, one from Alexandria.", "No lower state came from starting with parallel spins."]}, "run_times": {"relaxation_and_ground_state": ["The learned potential PET-MAD, first guess at the structure, which DFT may not use (6 atoms): 9 s on 4 vCPUs (AMD EPYC).", "r²SCAN single point, 5 runs (6 atoms): from 7 s (320 k-points, light settings) to 14 s (847 k-points) on 4 vCPUs (AMD EPYC), summing to 54 s.", "r²SCAN relaxation (6 atoms, 320 k-points, 5 steps): 14 s on 4 vCPUs (AMD EPYC).", "r²SCAN relaxation (6 atoms, 847 k-points, 5 steps): 10 s on 16 vCPUs (AMD EPYC).", "r²SCAN single point with band energies (6 atoms, 320 k-points, bands at 138 k-points): 17 s on 4 vCPUs (AMD EPYC).", "r²SCAN single point with density of states (6 atoms, 144 k-points, 1,152-point k-mesh for the density of states): 20 s on 4 vCPUs (AMD EPYC).", "r²SCAN+SOC single point with density of states (6 atoms, 144 k-points, 1,152-point k-mesh for the density of states): 18 s on 16 vCPUs (AMD EPYC).", "Together these used 15 vCPU-minutes."]}}